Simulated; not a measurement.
{"formula": "MgCdGe2As4", "space_group": "I-4", "property": "surface energy and band edges", "of": {"face": "(0 0 1)", "terminations": ["2 As, with MgGe at 1.37 Å beneath it as cut", "CdGe, with 2 As at 1.41 Å beneath it as cut"]}, "method": {"name": "r²SCAN+rVV10 on a slab", "program": "dft"}, "notes": ["The cut breaks 5.7 Cd–As (2.64 Å) and 5.7 Ge–As (2.43 Å) bonds per nm², for the two new faces together.", "The slab's two sides differ, so its energy and stress are their means, and any pair of numbers is in the order of the terminations.", "The slab is bare and stoichiometric. A learned potential (PET-OMat) chose its cut."], "caution": "Some of these results are doubtful; see the notes after them.", "structure": {"cell": {"a": 5.949, "c": 11.142}, "sites": [["Mg", "2a", 0, 0, 0], ["Cd", "2c", 0, 0.5, 0.25], ["Ge", "2b", 0, 0, 0.5], ["Ge", "2d", 0, 0.5, 0.75], ["As", "8g", 0.2232, 0.2532, 0.6232]], "relaxed_in": "r²SCAN+rVV10", "starting_structure": "a calculated one from the Open Quantum Materials Database", "slab": {"atoms": 32, "thickness_A": 22.3, "surface_cell": {"a": 5.95, "b": 5.95, "gamma": 90.0}}}, "values": {"mean_surface_energy_J_per_m2": null, "ionisation_energy_eV": null, "electron_affinity_eV": null}, "ground_state": {"method": "r²SCAN+rVV10", "program": "dft", "energy_above_hull_meV_per_atom": 6, "magnetic_order": "none"}, "notes_on_the_results": {"notes": ["As cut, the slab has an electric field inside, from a polar cut or from charge that passes between its sides, and it wasn't relaxed. Another termination of this face needn't have one. Such a field tilts a slab's levels, and makes its energy depend on its thickness. So its figures are unreliable, and none is given as a value.", "The remaining notes are on the crystal's structure and ground state.", "At its size, the gap in r²SCAN+rVV10 is typically 20 to 40% too narrow, by our tests, and can be under half the real one."], "on_the_method": {"known_error": "None applies, since it gives no value."}}, "run_times": {"this_property": ["The learned potential PET-OMat, first guess at the structure, which DFT may not use (8 atoms): 7 s on 4 vCPUs (Intel Xeon).", "The learned potential PET-OMat, screening and relaxations of candidate slabs, 3 runs (at most 128 atoms): from 66 s (1 face) to 5.9 min (14 faces) on 16 vCPUs (AMD EPYC), summing to 8.1 min.", "r²SCAN+rVV10 single point, 28 runs: from 11 s (16 atoms, 112 k-points) to 5.3 min (64 atoms, 40 k-points, cell with vacuum) on 16 vCPUs, summing to 44 min.", "r²SCAN+rVV10 single point, 6 runs: from 24 s (8 atoms, 200 k-points) to 3.3 min (48 atoms, 15 k-points, cell with vacuum) on 4 vCPUs (Intel Xeon), summing to 7.7 min.", "r²SCAN+rVV10 relaxation in a fixed cell (24 atoms, 16 k-points, cell with vacuum, 6 steps): 3.8 min on 4 vCPUs (Intel Xeon Platinum 8488C).", "r²SCAN+rVV10 relaxation in a fixed cell, 7 runs (cell with vacuum): from 46 s (40 atoms, 16 k-points, 6 steps) to 5.0 min (64 atoms, 12 k-points, 7 steps) on 16 vCPUs, summing to 20 min.", "r²SCAN+rVV10 single point with band energies, 4 runs (cell with vacuum): from 2.0 min (64 atoms, 15 k-points, bands at 17 k-points) to 18 min (64 atoms, 15 k-points, bands at 22 k-points) on 16 vCPUs, summing to 27 min.", "r²SCAN+rVV10 single point with band energies, 2 runs (8 atoms, bands at 1 k-point): 10 s (75 k-points) and 12 s (5×5×5 k-mesh) on 4 vCPUs (Intel Xeon).", "HSE06 single point with band energies (8 atoms, 75 k-points, bands at 2 k-points): 54 s on 16 vCPUs (AMD EPYC).", "HSE06 single point, 4 runs (cell with vacuum): from 90 s (48 atoms, 4 k-points) to 8.8 min (48 atoms, 6 k-points) on 16 vCPUs, summing to 19 min.", "Together these used 33 vCPU-hours.", "These runs were for 6 cuts of its faces together."]}}